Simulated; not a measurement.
{"series": "Guests making the same hops into vacancies of amorphous Ni₆₀Nb₄₀, in which only the guest changes", "guest": "Re", "host": "amorphous Ni₆₀Nb₄₀", "what": "One Re atom on a site of Nb or Ni, hopping into a vacancy of that site's element beside it. A real glass needn't diffuse by vacancies, which can close up, above all when it's warm.", "method": "Plane-wave PAW DFT in our DFT code, in neutral cells at the host's own lattice, with a Gaussian smearing of 0.1 eV and no vibrational terms. r²SCAN relaxed the atoms to about 0.025 eV/Å, and ran climbing-image elastic bands to 0.06, at the one k-point (¼, ¼, ¼) and without the program's default test that a top has only one unstable direction. Its energies are single points with a search for lower electronic states, on a shifted 2×2×2 mesh, with a smooth cutoff centred on 510 eV, and are extrapolated to no smearing. PBEsol and RPBE have the same structures, scaled to the host's volume in that functional, with no relaxation or search of their own, so a very low barrier can come out negative. They start from r²SCAN's state, or for a foreign guest from V to Ni afresh, with a moment on it.", "search": "The learned potential PET-MAD-S 1.6 tried 96 random vacancies, each with up to three of its nearest like atoms. 64 stayed open at both ends of a hop with a barrier, and each took its easiest such hop. r²SCAN ran 12 of them for the host's own atom, and these are among those that it confirmed. So they aren't a fair sample of all its sites, and probably favour that atom over a guest. A guest starts from that atom's band. The potential also relaxed three bowed paths for it, and r²SCAN ran the lowest that went another way, if that was about as low. Other neighbours' hops, and the vacancy's way back round the guest, weren't tried.", "definitions": "The substitution energy is that of exchanging a host atom for the guest, with both elements as reservoirs. It and the binding count from any lower state to which the host relaxed once its atom was put back (host_settled_by_eV). A vacancy's formation energy is against its own element too. The binding is positive where the guest makes the vacancy cheaper to form. The barrier is the path's top over its start. The activation over the host's own atom is the guest's barrier, less that atom's on the same hop and less the binding. An element's reference is its crystal, relaxed in each functional: hexagonal close-packed Re; body-centred cubic Nb; face-centred cubic Ni (μB an atom: 0.7 in r²SCAN, 0.6 in PBEsol, 0.7 in RPBE). A rate is (kT/h) exp(−barrier/kT), with that prefactor assumed, for a guest that is already at the start. It ignores the hop back, and so is no rate of diffusion. Neighbours lie within 0.45 Å of the sum of the two covalent radii. Charges and volumes are Bader's, and are null where the program warned of unstable basins at or beside the guest, and for Be, whose charges proved erratic. Moments are Hirshfeld's, and in a host that is otherwise no magnet a small one on the cell alone may be an artefact. atoms_near lists those within 3.6 Å of the guest, by their x, y and z from it in Å. band is at the one k-point, and gives each image's distance of the guest from its start in Å, and its energy in eV. Of the other bands, an unfinished one was usually stopped as too high, so its top is no saddle, and one to no well ends under 0.05 eV below its top. band's_warnings are the program's own codes. estimated_change_at_a_relaxed_volume_eV comes from the pressures and the bulk modulus, and isn't included in any value.", "lab_check": "This missed its check. In 14 cases in glasses of metals alone, changes between guests in the main method's mean activation over the host's own atom were set against those in measured activation energies of diffusion (Hahn et al., 1987; Dörner and Mehrer, 1991; Sharma et al., 1994; Faupel et al., 2003). They were off by a mean of 0.28 eV, or 99% of their measured size, and 3 of the 6 over 0.3 eV had the right sign. No barrier, binding, substitution energy or vacancy's energy was checked by itself.", "known_errors": "Sites differ, and one guest's barriers in one host scatter by a median 60% of their mean. A missed path leaves a barrier too high. Twice as many bowed paths from another seed moved 48 barriers by a mean of 0.000 eV (0.0% of their mean size). Going from the one k-point to the mesh moved 1309 barriers of voids and vacancies by a mean of 0.05 eV (5% of their mean size), and a 3×3×3 mesh then moved 16 voids' barriers by a mean of 0.02 eV (1% of their mean size). VASP's r²SCAN, on the same structures, differed from 23 barriers by a mean of 0.005 eV (0.5% of their mean size). The test of a top's order left 13 voids' barriers unchanged, 12 of them in metallic glasses. Three more, in trial cells of nitrides, gave no comparison, as the repeat found a lower start. No larger cell was tried.", "the_host": {"cells": "3 periodic cells with no surface, chosen from four or five for a low energy and no strong Bragg peak, though so small a cell can be partly ordered or demixed. Learned potentials quenched them from the melt (NEP89, under 1 GPa, at about 1, 2 and 6 K/ps). The learned PET-MAD-S 1.6 annealed each briefly and kept whichever of 580 or more local disturbances, swaps of unlike atoms among them, lowered it, and r²SCAN relaxed it to about zero stress. Such a glass can still settle further, and a deposited film can be more porous, less pure or crystalline.", "atoms_in_a_cell": {"Nb": 40, "Ni": 60}, "in_r²SCAN_without_spin": {"density_g_cm3": 8.9, "one_cell's_rough_bulk_modulus_GPa": 210, "states_at_the_Fermi_level_per_eV_and_atom": 0.9, "mean_Bader_charges_e": {"Nb": 0.94, "Ni": -0.62}}}, "over_the_hops": {"on_Nb_sites": {"substitution_energy_eV": {"count": 2, "mean": {"r²SCAN": 0.37, "PBEsol": 0.43, "RPBE": 0.45}, "r²SCAN's_range": [0.15, 0.6], "r²SCAN's_standard_error": 0.22, "methods'_agreement_beyond_0.05_eV": {"on_each_member's_sign": {"agree": 2, "disagree": 0}, "on_each_pair's_order": {"agree": 1, "disagree": 0}}}, "binding_to_the_vacancy_eV": null, "barrier_eV": null, "activation_over_the_host's_own_atom_eV": null}, "on_Ni_sites": {"substitution_energy_eV": {"count": 2, "mean": {"r²SCAN": 0.71, "PBEsol": 0.85, "RPBE": 0.73}, "r²SCAN's_range": [0.66, 0.76], "r²SCAN's_standard_error": 0.05, "methods'_agreement_beyond_0.05_eV": {"on_each_member's_sign": {"agree": 2, "disagree": 0}, "on_each_pair's_order": {"agree": 1, "disagree": 0}}}, "binding_to_the_vacancy_eV": {"count": 2, "mean": {"r²SCAN": 0.08, "PBEsol": 0.08, "RPBE": 0.06}, "r²SCAN's_range": [-0.04, 0.2], "r²SCAN's_standard_error": 0.12, "methods'_agreement_beyond_0.05_eV": {"on_each_member's_sign": {"agree": 1, "disagree": 0, "too_close_to_tell": 1}, "on_each_pair's_order": {"agree": 1, "disagree": 0}}}, "barrier_eV": {"count": 2, "mean": {"r²SCAN": 0.29, "PBEsol": 0.24, "RPBE": 0.23}, "r²SCAN's_range": [0.18, 0.41], "r²SCAN's_standard_error": 0.11, "methods'_agreement_beyond_0.05_eV": {"on_each_member's_sign": {"agree": 2, "disagree": 0}, "on_each_pair's_order": {"agree": 1, "disagree": 0}}}, "activation_over_the_host's_own_atom_eV": {"count": 2, "mean": {"r²SCAN": -0.12, "PBEsol": -0.14, "RPBE": -0.06}, "r²SCAN's_range": [-0.38, 0.15], "r²SCAN's_standard_error": 0.27, "methods'_agreement_beyond_0.05_eV": {"on_each_member's_sign": {"agree": 2, "disagree": 0}, "on_each_pair's_order": {"agree": 1, "disagree": 0}}}}}, "hops": [{"hop": 1, "cell": 1, "between_sites_of": "Nb", "no_barrier": "Beside this guest, a host atom (Nb) moved into the vacancy, so the guest doesn't make this hop.", "no_binding": "The vacancy didn't stay open beside this guest.", "substitution_energy_eV": {"r²SCAN": 0.15, "PBEsol": 0.22, "RPBE": 0.24}, "barrier_of_the_host's_own_atom_eV": {"r²SCAN": 0.83, "PBEsol": 0.89, "RPBE": 0.91}, "vacancy's_formation_energy_with_no_guest_eV": {"r²SCAN": 2.83, "PBEsol": 2.92, "RPBE": 2.54}, "in_r²SCAN": {"with_no_vacancy": {"distance_from_the_site_Å": 0.1, "neighbours": {"Nb": {"count": 8, "shortest_Å": 2.73, "mean_Å": 2.94}, "Ni": {"count": 7, "shortest_Å": 2.72, "mean_Å": 2.87}}, "charge_e": -0.81, "volume_Å³": 20.0, "moment_μB": 0.0}, "at_the_start": {"neighbours": {"Nb": {"count": 8, "shortest_Å": 2.73, "mean_Å": 2.93}, "Ni": {"count": 5, "shortest_Å": 2.75, "mean_Å": 2.8}}, "charge_e": -0.87, "volume_Å³": 20.5, "moment_μB": 0.0, "atoms_near": "Nb -2.69 -0.41 0.26; Nb 0.26 1.02 -2.52; Ni 0.57 -1.67 -2.10; Nb -0.13 -1.99 1.91; Nb 2.60 -0.18 -0.94; Ni -1.62 -0.56 -2.18; Ni -1.98 1.67 -1.09; Ni 1.55 -2.38 -0.01; Ni 2.18 -0.63 1.72; Nb -1.58 2.01 1.62; Nb -1.12 -2.77 -0.59; Nb 1.65 1.90 1.72; Ni 0.43 0.34 3.19; Nb -0.09 3.29 -0.16; Ni -1.81 -0.26 2.84; Ni 2.51 2.32 -0.78"}}}, {"hop": 2, "cell": 1, "between_sites_of": "Nb", "no_barrier": "Beside this guest, a host atom (Ni) moved into the vacancy, so the guest doesn't make this hop.", "no_binding": "The vacancy didn't stay open beside this guest.", "substitution_energy_eV": {"r²SCAN": 0.6, "PBEsol": 0.65, "RPBE": 0.66}, "barrier_of_the_host's_own_atom_eV": {"r²SCAN": 0.77, "PBEsol": 0.83, "RPBE": 0.78}, "vacancy's_formation_energy_with_no_guest_eV": {"r²SCAN": 2.2, "PBEsol": 2.27, "RPBE": 2.02}, "in_r²SCAN": {"with_no_vacancy": {"distance_from_the_site_Å": 0.1, "neighbours": {"Nb": {"count": 5, "shortest_Å": 2.61, "mean_Å": 2.9}, "Ni": {"count": 10, "shortest_Å": 2.5, "mean_Å": 2.78}}, "charge_e": -0.35, "volume_Å³": 17.9, "moment_μB": 0.0}, "at_the_start": {"neighbours": {"Nb": {"count": 4, "shortest_Å": 2.59, "mean_Å": 2.92}, "Ni": {"count": 10, "shortest_Å": 2.46, "mean_Å": 2.76}}, "charge_e": -0.24, "volume_Å³": 18.1, "moment_μB": 0.0, "atoms_near": "Ni 0.19 -1.96 -1.47; Ni 1.62 0.17 -1.96; Ni 1.47 -0.16 2.11; Nb -2.56 -0.01 0.43; Ni -0.86 -0.77 2.32; Nb -0.38 1.87 1.93; Ni -1.43 2.38 -0.27; Ni 1.00 2.61 -0.10; Ni 2.18 -1.77 -0.35; Ni 0.72 -2.42 1.49; Nb 2.89 0.62 0.24; Ni -2.16 -1.38 -1.63; Ni -0.46 -0.17 -3.03; Ni -2.27 1.08 -2.13; Nb 0.18 2.33 -2.48"}}}, {"hop": 3, "cell": 2, "between_sites_of": "Ni", "barrier_eV": {"r²SCAN": 0.18, "PBEsol": 0.17, "RPBE": 0.18}, "end_over_start_eV": {"r²SCAN": -0.73, "PBEsol": -0.82, "RPBE": -0.67}, "substitution_energy_eV": {"r²SCAN": 0.66, "PBEsol": 0.8, "RPBE": 0.67}, "binding_to_the_vacancy_eV": {"r²SCAN": 0.2, "PBEsol": 0.18, "RPBE": 0.15}, "activation_over_the_host's_own_atom_eV": {"r²SCAN": -0.38, "PBEsol": -0.37, "RPBE": -0.27}, "barrier_of_the_host's_own_atom_eV": {"r²SCAN": 0.36, "PBEsol": 0.36, "RPBE": 0.3}, "vacancy's_formation_energy_with_no_guest_eV": {"r²SCAN": 2.02, "PBEsol": 2.16, "RPBE": 1.91}, "log10_of_the_hop's_rate_per_s": {"100 °C": {"r²SCAN": 10.4, "PBEsol": 10.6, "RPBE": 10.4, "spread": 0.2}, "400 °C": {"r²SCAN": 11.8, "PBEsol": 11.9, "RPBE": 11.8, "spread": 0.1}}, "in_r²SCAN": {"with_no_vacancy": {"distance_from_the_site_Å": 0.1, "neighbours": {"Nb": {"count": 6, "shortest_Å": 2.46, "mean_Å": 2.79}, "Ni": {"count": 6, "shortest_Å": 2.45, "mean_Å": 2.64}}, "charge_e": -0.77, "volume_Å³": 18.2, "moment_μB": 0.0}, "at_the_start": {"neighbours": {"Nb": {"count": 6, "shortest_Å": 2.52, "mean_Å": 2.8}, "Ni": {"count": 5, "shortest_Å": 2.39, "mean_Å": 2.69}}, "charge_e": -0.8, "volume_Å³": 20.0, "moment_μB": 0.0, "atoms_near": "Ni 1.90 0.60 1.32; Nb -2.26 0.81 0.76; Nb -1.23 -2.19 -0.23; Ni -1.31 1.44 -1.74; Ni 2.40 0.49 -1.03; Nb 0.58 -0.79 -2.49; Ni 0.87 2.29 -1.23; Nb -0.26 -1.31 2.43; Nb 0.32 2.70 1.09; Ni -0.26 1.19 2.83; Nb -2.23 -0.63 -2.49"}, "at_the_top": {"neighbours": {"Nb": {"count": 5, "shortest_Å": 2.48, "mean_Å": 2.78}, "Ni": {"count": 4, "shortest_Å": 2.36, "mean_Å": 2.69}}, "charge_e": -0.73, "volume_Å³": 20.3, "moment_μB": 0.0, "atoms_near": "Ni 1.52 1.27 1.29; Nb -1.70 -1.78 -0.25; Ni 2.17 1.01 -1.05; Nb 0.22 -0.32 -2.59; Nb -0.67 -0.87 2.43; Nb -2.35 1.22 0.63; Ni -1.33 1.67 -1.73; Ni 0.63 2.78 -1.10; Ni 0.53 -2.78 -1.50; Ni 3.07 -0.67 0.98; Ni -0.62 1.69 2.82; Nb -0.04 3.25 1.12; Ni 0.10 -3.49 0.80"}, "moving_most_across_the_top": "the guest", "at_the_end": {"neighbours": {"Nb": {"count": 6, "shortest_Å": 2.6, "mean_Å": 2.89}, "Ni": {"count": 6, "shortest_Å": 2.46, "mean_Å": 2.59}}, "charge_e": -0.68, "volume_Å³": 18.9, "moment_μB": 0.0}, "jump_Å": 1.93, "neighbours_left_behind": 6, "other_atoms_that_moved_over_1_Å": [], "band": [[0.0, 0.0], [0.2, 0.08], [0.7, 0.18], [1.1, 0.03], [1.7, -0.53], [1.9, -0.6], [1.9, -0.64]], "moved_with_spin": false, "rise_in_the_cell's_pressure_from_start_to_top_GPa": -0.25, "estimated_change_at_a_relaxed_volume_eV": {"barrier": 0.0}}}, {"hop": 4, "cell": 3, "between_sites_of": "Ni", "barrier_eV": {"r²SCAN": 0.41, "PBEsol": 0.32, "RPBE": 0.29}, "end_over_start_eV": {"r²SCAN": -0.67, "PBEsol": -0.69, "RPBE": -0.59}, "substitution_energy_eV": {"r²SCAN": 0.76, "PBEsol": 0.9, "RPBE": 0.79}, "binding_to_the_vacancy_eV": {"r²SCAN": -0.04, "PBEsol": -0.01, "RPBE": -0.03}, "activation_over_the_host's_own_atom_eV": {"r²SCAN": 0.15, "PBEsol": 0.08, "RPBE": 0.14}, "barrier_of_the_host's_own_atom_eV": {"r²SCAN": 0.3, "PBEsol": 0.25, "RPBE": 0.17}, "vacancy's_formation_energy_with_no_guest_eV": {"r²SCAN": 1.45, "PBEsol": 1.59, "RPBE": 1.39}, "log10_of_the_hop's_rate_per_s": {"100 °C": {"r²SCAN": 7.4, "PBEsol": 8.6, "RPBE": 9.0, "spread": 1.6}, "400 °C": {"r²SCAN": 10.1, "PBEsol": 10.8, "RPBE": 11.0, "spread": 0.9}}, "in_r²SCAN": {"with_no_vacancy": {"distance_from_the_site_Å": 0.2, "neighbours": {"Nb": {"count": 7, "shortest_Å": 2.55, "mean_Å": 2.8}, "Ni": {"count": 4, "shortest_Å": 2.45, "mean_Å": 2.6}}, "charge_e": -0.94, "volume_Å³": 19.3, "moment_μB": 0.0}, "at_the_start": {"neighbours": {"Nb": {"count": 7, "shortest_Å": 2.54, "mean_Å": 2.78}, "Ni": {"count": 3, "shortest_Å": 2.44, "mean_Å": 2.59}}, "charge_e": -1.0, "volume_Å³": 20.4, "moment_μB": 0.0, "atoms_near": "Ni -0.87 -0.72 2.17; Ni 2.18 -0.75 -1.06; Nb -0.09 -1.96 -1.61; Nb -0.47 1.92 -1.64; Nb -0.07 1.77 1.99; Nb 1.73 -0.80 1.94; Nb 2.18 1.64 -0.10; Ni -2.38 0.27 -1.42; Nb -2.49 -1.42 0.38; Nb -0.31 -3.12 1.13"}, "at_the_top": {"neighbours": {"Nb": {"count": 7, "shortest_Å": 2.47, "mean_Å": 2.88}, "Ni": {"count": 6, "shortest_Å": 2.46, "mean_Å": 2.83}}, "charge_e": -0.83, "volume_Å³": 20.0, "moment_μB": 0.0, "atoms_near": "Ni -0.27 -1.55 1.90; Nb 0.75 1.03 2.12; Nb 0.18 1.04 -2.28; Ni -1.89 -0.49 -1.74; Nb 2.62 0.94 -0.42; Ni -1.88 1.97 -1.03; Ni -1.26 2.22 1.42; Ni 0.86 2.79 -0.01; Nb 0.36 -2.48 -1.51; Nb -2.02 -2.18 0.15; Nb 2.15 -1.53 1.47; Ni 2.52 -1.31 -1.37; Nb -2.30 0.07 2.58; Ni -3.59 -0.17 0.17"}, "moving_most_across_the_top": "the guest", "at_the_end": {"neighbours": {"Nb": {"count": 4, "shortest_Å": 2.55, "mean_Å": 2.67}, "Ni": {"count": 6, "shortest_Å": 2.41, "mean_Å": 2.52}}, "charge_e": -0.52, "volume_Å³": 17.7, "moment_μB": 0.0, "cell's_moment_μB": 1.8}, "jump_Å": 2.46, "neighbours_left_behind": 5, "other_atoms_that_moved_over_1_Å": [], "band": [[0.0, 0.0], [0.3, 0.12], [1.0, 0.42], [1.6, -0.16], [1.9, -0.55], [2.2, -0.67], [2.5, -0.69]], "moved_with_spin": false, "rise_in_the_cell's_pressure_from_start_to_top_GPa": -0.35, "estimated_change_at_a_relaxed_volume_eV": {"barrier": 0.0}}}], "run_times": ["r²SCAN relaxations and elastic bands in our DFT code, for a hop into a vacancy, 4 runs (99 atoms): 28 to 43 s each on one H200.", "searches for lower electronic states, and single points in r²SCAN, PBEsol and RPBE, in our DFT code, 7 runs (99 to 100 atoms): 40 to 126 s each on one H200.", "a search for paths on the learned potential PET-MAD-S 1.6, 4 runs (99 atoms): 404 to 571 s each on 4 vCPUs (Intel Xeon).", "r²SCAN relaxations and elastic bands in our DFT code, for a hop into a vacancy, 4 runs (99 atoms): 22 to 69 s each on one H100.", "searches for lower electronic states, and single points in r²SCAN, PBEsol and RPBE, in our DFT code, 8 runs (99 to 100 atoms): 42 to 147 s each on one H100.", "r²SCAN relaxations in our DFT code, of a guest on the host's site, 4 runs (100 atoms): 178 to 210 s each on 8 vCPUs (AMD EPYC 9755).", "r²SCAN relaxation of an element's crystal in our DFT code, 3 runs (1 to 2 atoms): 7 to 13 s each on 8 vCPUs (AMD EPYC).", "PBEsol relaxation of an element's crystal in our DFT code, 3 runs (1 to 2 atoms): 7 to 9 s each on 8 vCPUs (AMD EPYC).", "RPBE relaxation of an element's crystal in our DFT code, 3 runs (1 to 2 atoms): 6 to 10 s each on 8 vCPUs (AMD EPYC)."]}